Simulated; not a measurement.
{"formula": "HfSnSi2O7", "space_group": "C2", "property": "point defect", "of": {"defect": "P on Si's site"}, "method": {"name": "r²SCAN supercell at one k-point, searched from several starting structures in PBEsol, corrected for its size, and set against HSE06's band edges", "program": "VASP 6.6.1, with our DFT code for the band edges and the permittivity, and pydefect 0.10.1 for the correction"}, "notes": ["Charges from +1 to −3 were calculated, in a supercell of 88 atoms whose images lie 10.6 Å apart. There, at one mean-value k-point, away from Γ, VASP relaxed 20 defect structures with PBEsol, and then, with r²SCAN, the best at each charge that the defect held. A relaxation stops, often at its first step in the second functional, once it is predicted to gain under 4 meV more in the first or 8 meV in the second, and that gain is counted. One that runs out of steps may have up to 50 meV left. The size correction (after Kumagai and Oba) uses a static permittivity of 11 to 68 by axis.", "The band edges are HSE06's, by our DFT code, 4.2 eV apart. Aligned by the mean electrostatic potential, HSE06's valence-band top lies 0.46 eV below r²SCAN's, and its conduction-band bottom 0.28 eV above r²SCAN's, whose gap is 3.42 eV with the supercell's settings. These values leave out spin–orbit coupling, which narrows the ground state's gap by 0.04 eV. Unless it is said below, a deep level stays put while those edges move, so its depth changes by that edge's shift.", "Only the nearest neighbours are listed, so longer bonds may be left out.", "The remaining notes are on the crystal's structure and ground state.", "The gap in r²SCAN is typically 20 to 30% too narrow, by our tests."], "caution": "Some of these results are doubtful; see the notes after them.", "values": {"stable_charges": null, "transition_levels": null, "formation_energy_with_fermi_level_at_valence_band_top_eV": null, "formation_energy_with_fermi_level_in_mid_gap_eV": null}, "structure": {"cell": {"a": 7.013, "b": 8.667, "c": 4.661, "beta": 100.49}, "sites": [["Hf", "2a", 0, 0, 0], ["Sn", "2a", 0, 0.3931, 0], ["Si", "4c", 0.2111, 0.6812, 0.428], ["O", "2b", 0, 0.6268, 0.5], ["O", "4c", 0.1373, 0.1926, 0.2632], ["O", "4c", 0.1808, 0.8404, 0.2381], ["O", "4c", 0.2081, 0.0447, 0.7575]], "relaxed_in": "r²SCAN", "starting_structure": "a calculated one from the Open Quantum Materials Database"}, "ground_state": {"method": "r²SCAN", "program": "our DFT code", "energy_above_hull_meV_per_atom": 97, "magnetic_order": "none"}, "notes_on_the_results": {"notes": ["The defect's levels aren't settled, since at a charge of −3 the whole cell rearranged. Started from the same rearrangement, the perfect supercell gains nothing that matters in PBEsol, so the rearrangement is the defect's own, and reaches too far for this cell.", "The study goes on without counting those runs of the defect, so none of the numbers below is settled. That leaves no calculated state at a charge of −3, though one there may be stable. It may lie far lower, so any formation energy below may be far too high, and any charge beyond those that were calculated is a guess. As the Fermi level rises through the gap, the defect's charge goes from +1 to −1, then −2. (+1/−1) lies 3.04 eV above the valence-band top and 1.13 eV below the conduction-band bottom. It takes more than one electron at once, but there the charge 0 lies 0.08 eV higher, so near that a negative U isn't shown. (−1/−2) lies 3.47 eV above the valence-band top and 0.69 eV below the conduction-band bottom. A missing state could only deepen the donor level.", "At a charge of +1, it has 4 O at 1.53 to 1.58 Å, where Si had 4 O at 1.63 Å. At a charge of −1, it has 3 O at 1.58 to 1.63 Å, where Si had 4 O at 1.63 Å (of which 1 O is now 3.32 Å away), and lies 1.3 Å off the site. At a charge of −2, with one unpaired electron and 72% of the atoms' spin on two Sn, it has 3 O at 1.63 Å, where Si had 4 O at 1.63 Å (of which 1 O is now 2.60 Å away), and one O atom has moved 1.2 Å away from the defect's site.", "Formation energy, not settled: 0.62 eV with the Fermi level in mid-gap (−1.46 eV at the valence-band top and −0.24 eV at the conduction-band bottom), under the conditions of growth that favour the defect most, with chemical potentials, counted from the elements at 0 K, of −1.74 eV for P and −3.46 eV for Si, in equilibrium with elemental Sn, solid SiO₂ from the Materials Project, solid SnO₂ from the Materials Project and solid Sn₅O₂(PO₄)₂ from the Materials Project. Where the energy is below zero, the defect would form until it had moved the Fermi level. These energies put the crystal 97 meV per atom above its competing phases of other formulas, so it is taken as level with them, which narrows the chemical potentials' range or fixes them.", "At a charge of −1 the defect can capture a hole from the valence-band top, which frees 2.95 eV. Its luminescence isn't settled, since with the atoms held the charge of 0 didn't stay on the defect, so these numbers are only for information. The atoms then move, by 17.3 amu^½ Å in mass-weighted distance, and give 2.61 eV to phonons, so the emission peaks at 0.34 eV. Of that relaxation, 0.26 eV is the correction for the cell's size, mostly for the ions' polarisation beyond it. The motion and its forces are only those within the cell. By the forces that set off that motion, the phonons' mean energy is 17 meV, and so the Huang–Rhys factor is 151. That makes the band 0.50 eV wide at half its height in the cold, and 0.88 eV at 300 K. The two states' parabolas cross 0.01 eV up, which is the classical barrier to capture without light. Any error in HSE06's gap passes into these energies. This capture is at the level (0/−1), 2.95 eV above the valence-band top and 1.21 eV below the conduction-band bottom. That isn't among the levels above, since the state at a charge of 0 misses being stable by 0.08 eV where it comes nearest. In that state, with one unpaired electron and 72% of the atoms' spin on two Sn, it has 4 O at 1.51 to 1.57 Å, where Si had 4 O at 1.63 Å, and 2 Sn atoms have moved 0.6 to 0.8 Å off their sites.", "At a charge of −3 at least one starting structure didn't settle, or rearranged the whole cell, and is left out.", "These further numbers aren't settled. A state at a charge of −3 isn't counted, since the whole cell rearranged. If it is counted, then by r²SCAN's own states, at +1, 0, −1, −2 and −3, (−1/−3) lies 0.81 eV below the conduction-band bottom."], "on_the_method": {"known_error": "Twenty donors' levels were 0.15 eV from measured ones on average, but the seven deeper than 0.1 eV were 0.4 off and the worst 1.4; formation energies were 0.5 eV off for Schottky and Frenkel pairs, nearly all in halides, and a like calculation of neutral oxygen vacancies was 0.8 eV off."}}, "run_times": {"this_property": ["Our DFT code, r²SCAN single point (11 atoms, 75 k-points): 14 s on 4 vCPUs (Intel Xeon).", "Our DFT code, HSE06 single point (11 atoms, 36 k-points): 23 s on 16 vCPUs (AMD EPYC).", "Our DFT code, r²SCAN single point with band energies (11 atoms, 196 k-points, bands at 4 k-points): 20 s on 4 vCPUs (Intel Xeon).", "Our DFT code, r²SCAN DFPT Γ-point phonons, permittivity and Born charges with their ground state (11 atoms, 75 k-points, further k-points of its own for the field's response): 23 s on 16 vCPUs (AMD EPYC).", "pydefect, finite-size charge corrections, 31 runs: 2 to 5 s each on 4 vCPUs, summing to 88 s.", "Its runs, timed or not, include those on the perfect crystal, and any on an element, but not those behind its hull of competing phases."]}}